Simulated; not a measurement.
{"formula": "Ba2Mn3As2O2", "space_group": "I4/mmm", "property": "orbital make-up of the electronic states", "method": {"name": "r²SCAN, with Löwdin's projections of the states", "program": "our DFT code", "known_error": "In our tests on 61 crystals, our DFT code and VASP agreed within 0.05 eV on a centre and 1 point on a share nine times in ten, but another choice of orbitals often changes a share by 10 to 60% of itself, and typically moves a centre by 0.1 eV, or by 0.3 for an early metal's d and 0.7 for a metal's p."}, "notes": ["Our DFT code projects the states on free atoms' orbitals, made orthogonal by Löwdin's method, and our own script averages over energy, so counts and shares are approximate.", "A shell's centre is the mean energy of the middle 80% of its filled states, over all its element's atoms, and its marks are the means around their 10% and 90% points. Its count includes its share of the bonds, so a formally empty shell has one too.", "What a shell has below the lowest energy that is counted, as in the 2s bands of N, O and F, is left out, so its count can be short.", "Energies are from the Fermi level, and states are counted down to −12 eV, or −17 for Ba 5p and As 4s. A shell may have gaps between its marks, so its centre is a mean and needn't be a level. Weight in a distant band can pull a mark far out, and the centre too.", "Densities of states are of both spins, and are converged to about 5%, except beside narrow peaks and in dips. Those at the Fermi level are averaged over about 0.1 eV, so beside a steep edge they take in its tail.", "The rest of the states lies in shells that aren't named, such as most elements' outer s, or in no orbital, as between the atoms. Most metals' empty p shells aren't projected on, so their neighbours' counts and shares take in part of that weight.", "The empty d shell of Ba is projected on for the shares, and not for the counts.", "The d shell of Ba is wide enough to take in part of the neighbours' states, so its weight at the Fermi level can be too high.", "These states are calculated without spin–orbit coupling, which would split Ba 5p.", "The remaining notes are on the crystal's structure and ground state.", "r²SCAN can give a metal moments that are too large, or that the real one lacks, and can choose the wrong order.", "r²SCAN's large moments on Mn made several metals' volumes over 5% too large in our tests."], "values": {"filled_shells": {"Ba 5p": {"electrons_per_atom": 5.9, "centre_eV": -13.87, "lower_mark_eV": -14.3, "upper_mark_eV": -12.8}, "Mn 3d": {"electrons_per_atom": 5.4, "centre_eV": -4.06, "lower_mark_eV": -5.4, "upper_mark_eV": -2.1}, "As 4s": {"electrons_per_atom": 1.7, "centre_eV": -11.69, "lower_mark_eV": -12.7, "upper_mark_eV": -9.0}, "As 4p": {"electrons_per_atom": 4.5, "centre_eV": -3.6, "lower_mark_eV": -5.4, "upper_mark_eV": -1.8}, "O 2p": {"electrons_per_atom": 5.2, "centre_eV": -4.55, "lower_mark_eV": -6.2, "upper_mark_eV": -3.0}}, "states_at_the_fermi_level_per_eV_per_atom": null, "mean_states_per_eV_per_atom_in_ranges_from_the_fermi_level": {"−1.5 to 0 eV": 0.08, "−0.3 to 0 eV": 0.067, "0 to 0.3 eV": 0.47, "0 to 1.5 eV": 0.76}, "shares_at_the_fermi_level_percent": {"Mn 3d": 61, "Ba 5d": 17, "O 2p": 5, "As 4p": 1, "As 4s": 1, "the rest": 15}, "states_at_the_fermi_level_per_eV_per_atom_of_its_element": null}, "structure": {"cell": {"a": 4.213, "c": 19.961}, "sites": [["Ba", "4e", 0, 0, 0.411], ["Mn", "2a", 0, 0, 0], ["Mn", "4d", 0, 0.5, 0.25], ["As", "4e", 0, 0, 0.1766], ["O", "4c", 0, 0.5, 0]], "relaxed_in": "r²SCAN", "starting_structure": "a calculated one from the Materials Project"}, "ground_state": {"method": "r²SCAN", "program": "our DFT code", "energy_above_hull_meV_per_atom": 0, "magnetic_order": "antiferromagnetic"}, "notes_on_the_results": {"notes": ["No value is given for the states at the Fermi level, since the states vary too steeply with energy there for an average to describe them.", "Within 1.5 eV of the Fermi level the density of states, per eV and atom and averaged over about 0.1 eV, is highest (1.27) at +1.15 eV. Within 1.5 eV of the Fermi level it is lowest (0.027) at −0.40 eV."]}, "run_times": {"this_property": ["Our DFT code, r²SCAN single point with density of states, 2 runs (18 atoms, 243 k-points, 1,024-point k-mesh for the density of states, spin-polarised): 3.8 to 4.0 min each on 16 vCPUs (AMD EPYC).", "Of these, the runs added for the analysis of the shells used 60 vCPU-minutes.", "Of these, the runs added for the analysis of the Fermi level used 63 vCPU-minutes."]}}